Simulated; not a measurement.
{"formula": "NiRh3Zn4", "space_group": "P4/mmm", "property": "relaxed structure and formation energy", "method": {"name": "r²SCAN", "program": "dft", "known_error": "On alloys and other crystals with few anions or none in our tests, it missed measured formation enthalpies by 0.05 eV per atom and volumes by 1.5% on average. Its competing phases and elements may have used one too. Put on one zero, their energies agreed within 0.13 meV per atom in nine of ten, but about one magnetic run in fifty ended in another state."}, "notes": ["A learned potential took the relaxation's first steps, and DFT finished it. No distortion of lower symmetry was looked for, except any that an order of spins or orbitals brings, so the crystal may be unstable against one.", "The hull is built from a list of measured and predicted phases of these elements, in the same method. Most of those were relaxed by a learned potential and then loosely by DFT, which in a few left the potential's cell as it was.", "In our tests the cohesive energies of 22 transition metals missed by 0.4 eV per atom on average, and a compound carries its elements' errors in proportion.", "The states at the Fermi level are averaged over about 0.1 eV.", "A label such as Rh1 counts that element's sites, in the structure's order.", "The formation energy is relative to ferromagnetic fcc Ni, fcc Rh and hcp Zn.", "Our list of phases has no other structure of this formula, so none was compared."], "values": {"formation_energy_eV_per_atom": -0.399, "energy_above_hull_meV_per_atom": 5, "cohesive_energy_eV_per_atom": 3.76, "band_gap_eV": 0.0, "states_at_fermi_level_per_eV_per_atom": 0.42, "unenhanced_sommerfeld_coefficient_mJ_per_K2_per_mol_of_atoms": 0.99, "density_g_per_cm3": 10.14, "volume_Å3_per_atom": 12.88, "magnetic_order": "none", "dimensions_of_bonding": 3, "is_polar": false, "nearest_neighbours_Å": {"Ni–Zn": 2.5, "Rh–Zn": 2.56}, "neighbours": {"Ni": "8 Zn at 2.50 Å and 2 Rh at 2.83 Å", "Rh1": "8 Zn at 2.58 Å and 6 Rh (4 at 2.97 and 2 at 3.02 Å)", "Rh2": "8 Zn (4 at 2.56 and 4 at 2.59 Å), 1 Ni at 2.83 Å and 5 Rh (4 at 2.97 and 1 at 3.02 Å)", "Zn1": "4 Ni at 2.50 Å, 4 Rh at 2.56 Å and 6 Zn (1 at 2.72, 4 at 2.97 and 1 at 2.98 Å)", "Zn2": "8 Rh (4 at 2.58 and 4 at 2.59 Å) and 6 Zn (4 at 2.97, 1 at 2.98 and 1 at 3.00 Å)"}, "shortest_distances_of_other_pairs_Å": {"Ni–Ni": 2.97}, "lowest_mixture_of_other_formulas": [{"formula": "NiRh2Zn3", "space_group": "P-3m1", "share_of_atoms": 0.5, "formation_energy_eV_per_atom": -0.393, "structure_is_from": "Alexandria"}, {"formula": "NiRh5Zn6", "space_group": "Immm", "share_of_atoms": 0.5, "formation_energy_eV_per_atom": -0.414, "structure_is_from": "Alexandria"}], "energy_above_that_mixture_meV_per_atom": 5}, "structure": {"cell": {"a": 2.969, "c": 11.689}, "sites": [["Ni", "1a", 0, 0, 0], ["Rh", "1b", 0, 0, 0.5], ["Rh", "2g", 0, 0, 0.2418], ["Zn", "2h", 0.5, 0.5, 0.1163], ["Zn", "2h", 0.5, 0.5, 0.3715]], "relaxed_in": "r²SCAN", "before_relaxation": {"source": "a calculated one from the Alexandria database", "space_group": "P4/mmm", "cell": {"a": 3.009, "c": 11.884}, "sites": [["Ni", "1a", 0, 0, 0], ["Rh", "1b", 0, 0, 0.5], ["Rh", "2g", 0, 0, 0.2418], ["Zn", "2h", 0.5, 0.5, 0.1161], ["Zn", "2h", 0.5, 0.5, 0.3716]]}}, "notes_on_the_results": {"notes": ["The relaxed crystal is itself among the listed phases, one from Alexandria.", "No lower state came from starting with parallel or opposed spins."]}, "run_times": {"relaxation_and_ground_state": ["The learned potential PET-OMat, first guess at the structure, which DFT may not use (8 atoms): 7 s on 4 vCPUs (AMD EPYC).", "r²SCAN single point, 10 runs: from 6 s to 35 s (both of those: 8 atoms, 288 k-points, spin-polarised, light settings) on 4 vCPUs, summing to 2.5 min.", "r²SCAN relaxation (8 atoms, 392 k-points, 5 steps): 16 s on 4 vCPUs (Intel Xeon 6975P-C).", "r²SCAN single point with band energies (8 atoms, 484 k-points, bands at 207 k-points): 18 s on 4 vCPUs (Intel Xeon 6975P-C).", "Together these used 13 vCPU-minutes."]}}